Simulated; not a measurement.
{"material": "amorphous Hf₀.₆Pr₀.₄O₁.₃₁N₀.₃₃ on monolayer MoSe₂", "family": "amorphous insulators on monolayer channels", "design": {"channel": "MoSe2", "host": "Hf", "guest": "Pr", "share": 0.4, "nitrogen": 0.2}, "what": "one periodic stack of amorphous Hf₀.₆Pr₀.₄O₁.₃₁N₀.₃₃ and monolayer MoSe₂, with two interfaces", "formula": "Hf27Mo12Pr18H8N16O61Se24", "method": "A stack is periodic, with one perfect trigonal prismatic sheet of 12 formula units between the two faces of a film of the insulator. The film was melted and quenched alone by the learned potential PET-MAD, with every mass set to 25 u, and four hydrogens on each face, which extra anions balance (two H₂O in an oxide). Restraints kept it within 21 Å, the anions apart, and each hydrogen on an anion near its face. That potential, with D3's dispersion, laid the sheet on the film and set the stack's height. Then r²SCAN+rVV10 relaxed its atoms for up to about eight steps at Γ, and r²SCAN at one other k-point lined up the sheet and the film's middle by the potentials at their atoms. The insulator's edges are medians over 6 cells of the glass alone, which PET-MAD quenched and r²SCAN relaxed. They are from PBE0 with 1/ε∞ of exact exchange, in one snapshot of PET-MAD's zero-point and 300 K vibrations. The sheet is cut from the 2H crystal, as r²SCAN+rVV10 relaxes that. Its edges are the free sheet's in HSE06, each moved as spin–orbit coupling moves r²SCAN's. The code is our DFT code, but for the crystal, the spin–orbit shifts and the glass's ε∞, which are VASP's.", "check_against_measurements": {"summary": "This method failed its check, against 20 barriers for holes by photoemission on MoS₂ and WS₂ of one or more layers. A change of insulator was 1.31 eV off (root mean square), where 0.5 was allowed and predicting no change gives 1.28. The values were 1.0 eV off, and the worst, one each of TiO₂ and ZnO, 2.5 eV. Three changes of channel on silica were 0.95 eV off, against 0.57. Six conduction edges by internal photoemission were from 0.4 eV too low to 1.4 eV too high. These figures are from before hydrogen was tethered to the anions in the melt. The channel's gap, which the barrier for electrons subtracts, is unchecked, as are the density, the permittivity and the bonds.", "properties": {}}, "known_limit": "Where our DFT code holds a lanthanide's 4f shell in the core, it uses pslibrary's PAW files with an added f projector. That projector was set by agreement with VASP, so a repeat in VASP isn't wholly independent.", "caveats": ["The barriers rest on the dipoles of the film's faces, which the potential and the assumed amount of hydrogen set, and the standard errors leave that out. The potential feels no long-range field, and nothing keeps a film unpolarised. So a stack's barriers are for the film's middle, between faces whose own can differ by 2 eV. An insulator that is grown on a sheet may meet it quite differently, and its screening of the sheet's gap isn't included.", "A stack has a gap if r²SCAN gives it over 0.3 eV at its one k-point. The others are averaged in, and the mean is unsound if they are the majority.", "The learned potential treated Pr as La. DFT has Pr with its 4f shell in the core, so the edges leave out any 4f levels.", "By our own rule, a cell is partly crystallised if its cations' strongest Bragg peak is over half a perfect crystal's. Glassy ones have 0.15 to 0.4 of it, and some lie between.", "The hybrid's gaps of these glasses can miss those of real films by about 2 eV either way. Silica's is 9.9 eV against a measured 8.9 (Afanas'ev and Stesmans, 2000).", "The quick quench leaves defects in some films, such as molecules of water, or silicon with under four anions."], "this_stack": {"electron_barrier_ev": 2.998, "hole_barrier_ev": -0.404, "r2scan_gap_at_one_k_point_ev": 0.494}, "mean_of_all_stacks": {"electron_barrier_ev": 2.563, "hole_barrier_ev": 0.029, "percent_with_a_gap": 93.75}, "partly_crystallised": false, "strongest_bragg_peak_of_the_cations": 0.181, "closest_pair_across_without_hydrogen": {"atoms": "Se–N", "angstrom": 3.1}, "hydrogens_on_no_anion": 0, "oxygens_with_two_or_more_hydrogens": 0, "quench_ps": 13.8, "structure_from_learned_potential": {"lattice_angstrom": [[11.46, 0.0, 0.0], [-5.73, 9.924, 0.0], [0.0, 0.0, 25.57]], "sites_fractional": [["Mo", 0.1768, 0.6771, 0.0531], ["Se", 0.8455, 0.3434, 0.9891], ["Se", 0.844, 0.3441, 0.1184], ["Mo", 0.3434, 0.0089, 0.0521], ["Se", 0.011, 0.6763, 0.9879], ["Se", 0.0096, 0.6772, 0.1177], ["Mo", 0.1762, 0.176, 0.0527], ["Se", 0.8453, 0.8454, 0.9862], ["Se", 0.8437, 0.8416, 0.1169], ["Mo", 0.3429, 0.51, 0.0525], ["Se", 0.0106, 0.1782, 0.9891], ["Se", 0.0116, 0.1762, 0.1185], ["Mo", 0.5099, 0.8452, 0.0517], ["Se", 0.1749, 0.5095, 0.9889], ["Se", 0.1791, 0.5121, 0.1184], ["Mo", 0.5103, 0.3425, 0.0522], ["Se", 0.1775, 0.0107, 0.9873], ["Se", 0.1759, 0.0085, 0.1164], ["Mo", 0.6801, 0.678, 0.0507], ["Se", 0.3432, 0.3436, 0.9882], ["Se", 0.344, 0.3433, 0.1176], ["Mo", 0.8453, 0.0097, 0.0531], ["Se", 0.5101, 0.6769, 0.9874], ["Se", 0.5143, 0.6805, 0.1136], ["Mo", 0.6792, 0.1765, 0.0535], ["Se", 0.3417, 0.8421, 0.9871], ["Se", 0.3445, 0.8442, 0.1174], ["Mo", 0.8454, 0.5106, 0.0527], ["Se", 0.5141, 0.176, 0.9885], ["Se", 0.5103, 0.1763, 0.1173], ["Mo", 0.0099, 0.8427, 0.0518], ["Se", 0.678, 0.5084, 0.9875], ["Se", 0.6765, 0.5102, 0.116], ["Mo", 0.011, 0.3436, 0.0542], ["Se", 0.6791, 0.0098, 0.9887], ["Se", 0.6771, 0.0085, 0.1177], ["N", 0.1748, 0.9749, 0.4714], ["N", 0.4508, 0.663, 0.7217], ["Pr", 0.8348, 0.9539, 0.6147], ["Pr", 0.4424, 0.8615, 0.3708], ["N", 0.6372, 0.6474, 0.4545], ["N", 0.919, 0.1629, 0.3374], ["O", 0.8364, 0.1165, 0.559], ["O", 0.0983, 0.6587, 0.6637], ["Pr", 0.6676, 0.1891, 0.4995], ["O", 0.6825, 0.0274, 0.6578], ["N", 0.1775, 0.4299, 0.2707], ["O", 0.1446, 0.2798, 0.7739], ["Hf", 0.3216, 0.4621, 0.752], ["O", 0.4136, 0.2709, 0.3456], ["N", 0.7727, 0.5755, 0.7436], ["Pr", 0.2505, 0.1809, 0.8269], ["Hf", 0.6176, 0.6942, 0.2804], ["O", 0.7204, 0.3638, 0.4088], ["Pr", 0.5219, 0.5055, 0.8726], ["O", 0.6569, 0.3313, 0.2967], ["O", 0.5766, 0.9308, 0.7921], ["Hf", 0.0749, 0.3616, 0.3369], ["Hf", 0.7867, 0.7208, 0.4037], ["Hf", 0.1289, 0.5833, 0.5916], ["O", 0.7183, 0.615, 0.2355], ["N", 0.9493, 0.784, 0.6753], ["Pr", 0.5789, 0.8057, 0.4955], ["Hf", 0.5556, 0.2311, 0.3695], ["O", 0.2805, 0.7863, 0.2853], ["O", 0.6674, 0.2122, 0.588], ["Hf", 0.8153, 0.7723, 0.7273], ["O", 0.8055, 0.365, 0.6802], ["Pr", 0.0484, 0.278, 0.5261], ["O", 0.9533, 0.18, 0.6681], ["Hf", 0.8515, 0.0862, 0.4109], ["O", 0.5053, 0.9656, 0.5273], ["O", 0.9909, 0.6188, 0.8524], ["Hf", 0.9173, 0.4508, 0.412], ["Hf", 0.598, 0.8759, 0.7183], ["N", 0.9967, 0.0713, 0.8575], ["Hf", 0.917, 0.9978, 0.3082], ["O", 0.1164, 0.0645, 0.2976], ["O", 0.0103, 0.7696, 0.2653], ["O", 0.3654, 0.3895, 0.6882], ["O", 0.671, 0.6084, 0.3399], ["Pr", 0.4725, 0.0294, 0.6266], ["O", 0.9181, 0.6458, 0.3831], ["O", 0.546, 0.1753, 0.7923], ["Hf", 0.4112, 0.9646, 0.7812], ["O", 0.0946, 0.0575, 0.7099], ["N", 0.2759, 0.8097, 0.4425], ["O", 0.2017, 0.5213, 0.5294], ["O", 0.886, 0.272, 0.4492], ["O", 0.6887, 0.784, 0.6736], ["O", 0.7269, 0.7064, 0.8468], ["Hf", 0.8525, 0.5565, 0.6666], ["O", 0.2208, 0.3183, 0.3566], ["Hf", 0.3224, 0.9386, 0.5077], ["N", 0.428, 0.4032, 0.7966], ["Hf", 0.2787, 0.6919, 0.7054], ["Hf", 0.9868, 0.1289, 0.7366], ["Pr", 0.5605, 0.3524, 0.7303], ["O", 0.9471, 0.8453, 0.5681], ["Pr", 0.2679, 0.1897, 0.636], ["N", 0.4574, 0.5979, 0.2284], ["O", 0.658, 0.7493, 0.5669], ["O", 0.7545, 0.8814, 0.2659], ["Pr", 0.4456, 0.5102, 0.3989], ["O", 0.5299, 0.0658, 0.3404], ["Pr", 0.2895, 0.286, 0.2727], ["O", 0.1999, 0.5488, 0.7623], ["O", 0.6603, 0.9874, 0.4329], ["Hf", 0.1868, 0.8994, 0.2861], ["N", 0.2098, 0.7859, 0.5591], ["O", 0.3042, 0.0694, 0.2393], ["O", 0.3948, 0.3753, 0.5746], ["Hf", 0.0891, 0.7916, 0.4281], ["Hf", 0.0221, 0.9709, 0.5057], ["O", 0.4586, 0.1995, 0.6683], ["Hf", 0.2152, 0.6142, 0.463], ["O", 0.9369, 0.6026, 0.5901], ["O", 0.4378, 0.2518, 0.8845], ["Hf", 0.8447, 0.6287, 0.8199], ["O", 0.6275, 0.3827, 0.5134], ["Pr", 0.7546, 0.609, 0.5385], ["N", 0.4284, 0.8948, 0.7049], ["O", 0.0224, 0.5972, 0.4653], ["O", 0.9521, 0.4476, 0.3364], ["Hf", 0.3183, 0.6255, 0.2679], ["O", 0.9706, 0.8207, 0.783], ["O", 0.6866, 0.533, 0.6339], ["Pr", 0.1994, 0.662, 0.8409], ["Hf", 0.8202, 0.2353, 0.631], ["O", 0.4019, 0.6628, 0.4416], ["O", 0.2084, 0.7882, 0.7601], ["Hf", 0.5986, 0.2459, 0.862], ["O", 0.0925, 0.1154, 0.5627], ["O", 0.2877, 0.6102, 0.633], ["O", 0.9194, 0.7821, 0.4672], ["O", 0.9864, 0.3836, 0.5925], ["O", 0.3349, 0.3202, 0.4582], ["O", 0.6967, 0.4384, 0.848], ["O", 0.7105, 0.1518, 0.878], ["O", 0.1744, 0.9083, 0.3635], ["O", 0.1265, 0.4743, 0.4075], ["O", 0.3291, 0.5411, 0.8722], ["O", 0.0014, 0.1034, 0.4589], ["O", 0.3686, 0.1105, 0.5544], ["Hf", 0.1254, 0.8943, 0.7281], ["N", 0.8555, 0.9145, 0.3788], ["Hf", 0.0744, 0.8064, 0.6093], ["O", 0.2806, 0.0446, 0.7711], ["Pr", 0.7424, 0.9318, 0.8419], ["O", 0.3517, 0.8825, 0.8493], ["Pr", 0.847, 0.5609, 0.2951], ["Hf", 0.4315, 0.2873, 0.5161], ["O", 0.465, 0.1525, 0.4434], ["N", 0.4546, 0.6778, 0.3262], ["N", 0.8097, 0.9518, 0.7555], ["O", 0.2187, 0.9531, 0.6535], ["Pr", 0.4944, 0.5848, 0.6341], ["Pr", 0.2216, 0.1366, 0.3994], ["H", 0.7637, 0.668, 0.2051], ["H", 0.6404, 0.2622, 0.2717], ["H", 0.4685, 0.5709, 0.192], ["H", 0.3659, 0.0688, 0.2139], ["H", 0.9951, 0.995, 0.8791], ["H", 0.0085, 0.1414, 0.885], ["H", 0.7514, 0.1686, 0.9122], ["H", 0.2977, 0.5264, 0.9081]]}, "structure_after_r2scan": {"lattice_angstrom": [[11.46, 0.0, 0.0], [-5.73, 9.924, 0.0], [0.0, 0.0, 25.57]], "sites_fractional": [["Mo", 0.2431, 0.7099, 0.0542], ["Se", 0.9109, 0.3736, 0.9881], ["Se", 0.9084, 0.375, 0.1189], ["Mo", 0.4092, 0.0414, 0.0528], ["Se", 0.0779, 0.7087, 0.9878], ["Se", 0.0749, 0.7079, 0.1186], ["Mo", 0.2424, 0.2074, 0.0538], ["Se", 0.9103, 0.8753, 0.988], ["Se", 0.9097, 0.8728, 0.1186], ["Mo", 0.4103, 0.5435, 0.0548], ["Se", 0.076, 0.2082, 0.9894], ["Se", 0.0763, 0.2069, 0.1197], ["Mo", 0.5763, 0.8753, 0.0534], ["Se", 0.2412, 0.5415, 0.9909], ["Se", 0.2419, 0.5427, 0.1195], ["Mo", 0.577, 0.3754, 0.0529], ["Se", 0.2423, 0.0418, 0.9878], ["Se", 0.2425, 0.0402, 0.1182], ["Mo", 0.744, 0.7079, 0.0524], ["Se", 0.4084, 0.3767, 0.9898], ["Se", 0.4107, 0.3747, 0.1189], ["Mo", 0.9099, 0.0404, 0.0541], ["Se", 0.5755, 0.708, 0.9881], ["Se", 0.5811, 0.7117, 0.1178], ["Mo", 0.7437, 0.2078, 0.0534], ["Se", 0.4092, 0.8745, 0.988], ["Se", 0.4105, 0.8764, 0.1189], ["Mo", 0.9105, 0.5411, 0.0524], ["Se", 0.5775, 0.2086, 0.9883], ["Se", 0.5761, 0.2081, 0.1179], ["Mo", 0.0765, 0.8745, 0.053], ["Se", 0.7437, 0.5413, 0.9871], ["Se", 0.7444, 0.5412, 0.1173], ["Mo", 0.0752, 0.3736, 0.0547], ["Se", 0.7443, 0.0401, 0.9889], ["Se", 0.7428, 0.0412, 0.1189], ["N", 0.1458, 0.9611, 0.4754], ["N", 0.4327, 0.6479, 0.72], ["Pr", 0.8165, 0.9406, 0.6124], ["Pr", 0.4224, 0.8537, 0.3749], ["N", 0.6118, 0.6345, 0.4544], ["N", 0.8935, 0.1558, 0.3388], ["O", 0.805, 0.0518, 0.5375], ["O", 0.0784, 0.6408, 0.6617], ["Pr", 0.6486, 0.1774, 0.4952], ["O", 0.6661, 0.0155, 0.6556], ["N", 0.1613, 0.4231, 0.2722], ["O", 0.1306, 0.2637, 0.7719], ["Hf", 0.3075, 0.4482, 0.75], ["O", 0.4028, 0.2904, 0.3521], ["N", 0.7564, 0.5626, 0.7435], ["Pr", 0.2356, 0.1653, 0.8246], ["Hf", 0.5975, 0.693, 0.2805], ["O", 0.6978, 0.3286, 0.4122], ["Pr", 0.5115, 0.4938, 0.8703], ["O", 0.635, 0.3183, 0.2985], ["O", 0.5645, 0.9254, 0.7892], ["Hf", 0.0518, 0.3559, 0.3374], ["Hf", 0.758, 0.7096, 0.403], ["Hf", 0.1049, 0.5598, 0.5902], ["O", 0.6948, 0.6114, 0.2337], ["N", 0.9316, 0.7671, 0.6728], ["Pr", 0.5751, 0.8115, 0.4964], ["Hf", 0.5265, 0.2234, 0.3711], ["O", 0.2549, 0.7769, 0.2897], ["O", 0.6626, 0.1939, 0.5849], ["Hf", 0.7994, 0.7578, 0.7248], ["O", 0.78, 0.35, 0.6846], ["Pr", 0.0286, 0.2619, 0.5226], ["O", 0.9324, 0.1638, 0.6654], ["Hf", 0.8322, 0.0814, 0.4122], ["O", 0.4822, 0.9538, 0.5244], ["O", 0.9773, 0.6078, 0.8534], ["Hf", 0.8955, 0.4427, 0.4122], ["Hf", 0.581, 0.8629, 0.7161], ["N", 0.985, 0.0774, 0.859], ["Hf", 0.8922, 0.9918, 0.3092], ["O", 0.0912, 0.0568, 0.2985], ["O", 0.9905, 0.7609, 0.2645], ["O", 0.3532, 0.3709, 0.6885], ["O", 0.6472, 0.598, 0.3384], ["Pr", 0.4573, 0.013, 0.6228], ["O", 0.8829, 0.6257, 0.385], ["O", 0.5283, 0.1677, 0.7899], ["Hf", 0.3976, 0.9564, 0.7775], ["O", 0.0791, 0.0436, 0.7044], ["N", 0.2488, 0.8046, 0.4396], ["O", 0.1703, 0.4979, 0.5271], ["O", 0.8751, 0.2658, 0.4515], ["O", 0.6719, 0.7708, 0.6726], ["O", 0.7145, 0.6979, 0.8468], ["Hf", 0.8345, 0.5441, 0.6661], ["O", 0.1885, 0.3052, 0.3608], ["Hf", 0.2974, 0.9255, 0.5066], ["N", 0.4108, 0.3884, 0.7967], ["Hf", 0.2613, 0.6752, 0.7023], ["Hf", 0.9744, 0.1158, 0.7327], ["Pr", 0.5431, 0.3398, 0.7268], ["O", 0.925, 0.8303, 0.5676], ["Pr", 0.2559, 0.1736, 0.6329], ["N", 0.4407, 0.6169, 0.2257], ["O", 0.6327, 0.7306, 0.5674], ["O", 0.7355, 0.8776, 0.2633], ["Pr", 0.4158, 0.503, 0.4019], ["O", 0.4599, 0.0501, 0.3397], ["Pr", 0.266, 0.2752, 0.2801], ["O", 0.1824, 0.533, 0.7605], ["O", 0.6351, 0.9902, 0.4289], ["Hf", 0.1641, 0.8925, 0.2897], ["N", 0.1882, 0.7613, 0.5549], ["O", 0.2952, 0.0705, 0.2474], ["O", 0.3809, 0.3645, 0.5753], ["Hf", 0.0588, 0.7813, 0.4294], ["Hf", 0.9913, 0.9619, 0.5059], ["O", 0.4477, 0.1801, 0.6656], ["Hf", 0.1931, 0.6113, 0.4649], ["O", 0.9148, 0.5851, 0.5887], ["O", 0.4246, 0.2396, 0.8863], ["Hf", 0.8336, 0.6213, 0.8194], ["O", 0.6105, 0.3708, 0.5134], ["Pr", 0.7311, 0.5989, 0.5375], ["N", 0.4118, 0.8788, 0.7018], ["O", 0.9974, 0.5894, 0.4659], ["O", 0.9239, 0.4373, 0.3357], ["Hf", 0.2962, 0.6221, 0.2709], ["O", 0.9569, 0.8083, 0.7805], ["O", 0.666, 0.5174, 0.6353], ["Pr", 0.1877, 0.6553, 0.8352], ["Hf", 0.7993, 0.227, 0.6367], ["O", 0.3836, 0.6682, 0.4456], ["O", 0.1952, 0.7765, 0.7575], ["Hf", 0.584, 0.2361, 0.8596], ["O", 0.0717, 0.1037, 0.5642], ["O", 0.2651, 0.5862, 0.6312], ["O", 0.8888, 0.7746, 0.4669], ["O", 0.9596, 0.3567, 0.5919], ["O", 0.3078, 0.3145, 0.4627], ["O", 0.685, 0.4292, 0.8497], ["O", 0.6993, 0.1472, 0.8781], ["O", 0.1291, 0.8964, 0.3653], ["O", 0.1075, 0.4776, 0.4062], ["O", 0.3472, 0.5726, 0.8701], ["O", 0.9972, 0.0999, 0.4527], ["O", 0.349, 0.099, 0.5549], ["Hf", 0.1106, 0.8805, 0.7241], ["N", 0.8203, 0.9029, 0.3781], ["Hf", 0.054, 0.7882, 0.6053], ["O", 0.264, 0.0333, 0.7668], ["Pr", 0.7323, 0.9191, 0.8382], ["O", 0.3381, 0.8797, 0.8467], ["Pr", 0.8187, 0.5537, 0.2974], ["Hf", 0.4141, 0.2761, 0.5155], ["O", 0.4325, 0.148, 0.4451], ["N", 0.4336, 0.6702, 0.3277], ["N", 0.799, 0.9415, 0.753], ["O", 0.2007, 0.934, 0.6494], ["Pr", 0.4767, 0.5695, 0.6327], ["Pr", 0.2029, 0.1298, 0.4045], ["H", 0.7626, 0.6851, 0.2132], ["H", 0.6564, 0.2534, 0.2842], ["H", 0.4421, 0.5709, 0.1923], ["H", 0.3859, 0.0856, 0.2441], ["H", 0.9836, 0.0299, 0.8932], ["H", 0.9997, 0.169, 0.871], ["H", 0.7771, 0.1981, 0.9001], ["H", 0.3364, 0.5856, 0.9068]]}, "definitions": "The barrier for holes is the channel's valence edge less the insulator's, and that for electrons is the insulator's conduction edge less the channel's. By our own rule, the glass's valence edge passes over one filled level for every 20 anions, which in oxides usually puts it 0.2 to 0.7 eV under the highest, and with nitrogen can put it further. Its conduction edge passes over up to as many empty levels that are spread over fewer than ten atoms.", "run_times": ["r²SCAN and HSE06 on the channel in our DFT code, 2 runs (3 to 12 atoms): 10 to 58 s each on 16 vCPUs (AMD EPYC).", "melt, quench and vibrations of the glass with PET-MAD, 6 runs (100 atoms): 880 to 1,924 s each on 4 vCPUs (AMD EPYC, Intel Xeon).", "r²SCAN relaxation of the glass in our DFT code, 6 runs (100 atoms): 159 to 1,098 s each on 16 vCPUs (AMD EPYC).", "levels of the glass in our DFT code, once with HSE06 and twice with dielectric-dependent PBE0, 6 runs (100 atoms): 478 to 856 s each on 16 vCPUs (AMD EPYC, Intel Xeon).", "melt and quench of the film with PET-MAD, 16 runs (130 atoms): 857 to 2,210 s each on 4 vCPUs (AMD EPYC, Intel Xeon).", "relaxation of the sheet on the film with PET-MAD and D3, 16 runs (166 atoms): 291 to 896 s each on 4 vCPUs (AMD EPYC, Intel Xeon).", "r²SCAN+rVV10 relaxation of the stack in our DFT code, 16 runs (166 atoms): 149 to 264 s each on 16 vCPUs (AMD EPYC, Intel Xeon)."]}